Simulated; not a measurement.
{"formula": "Sr3Pd7Cu2", "space_group": "R-3m", "property": "relaxed structure and formation energy", "method": {"name": "r²SCAN", "program": "dft", "known_error": "On alloys and other crystals with few anions or none in our tests, it missed measured formation enthalpies by 0.05 eV per atom and volumes by 1.5% on average. Its competing phases and elements may have used any of our builds. Put on one zero, their energies agreed within 0.13 meV per atom in nine of ten, but about one magnetic run in fifty ended in another state."}, "notes": ["A learned potential took the relaxation's first steps, and DFT finished it. No distortion of lower symmetry was looked for, except any that an order of spins or orbitals brings, so the crystal may be unstable against one.", "The hull is built from a list of measured and predicted phases of these elements, in the same method. Most of those were relaxed by a learned potential and then loosely by DFT, which in a few left the potential's cell as it was.", "In our tests the cohesive energies of 22 transition metals missed by 0.4 eV per atom on average, and a compound carries its elements' errors in proportion.", "The states at the Fermi level are averaged over about 0.1 eV.", "A label such as Sr1 counts that element's sites, in the structure's order.", "The formation energy is relative to fcc Sr (ferromagnetic in r²SCAN, unlike the real metal; the moments lower that metal by about 8 meV per Sr atom), fcc Pd (ferromagnetic in r²SCAN, unlike the real metal; the moments lower that metal by about 10 meV per Pd atom) and fcc Cu.", "Our list of phases has no other structure of this formula, so none was compared."], "values": {"formation_energy_eV_per_atom": -0.534, "energy_above_hull_meV_per_atom": 0, "cohesive_energy_eV_per_atom": 4.02, "band_gap_eV": 0.0, "states_at_fermi_level_per_eV_per_atom": 0.35, "unenhanced_sommerfeld_coefficient_mJ_per_K2_per_mol_of_atoms": 0.82, "density_g_per_cm3": 8.35, "volume_Å3_per_atom": 18.82, "magnetic_order": "none", "dimensions_of_bonding": 3, "is_polar": false, "nearest_neighbours_Å": {"Pd–Cu": 2.58, "Pd–Pd": 2.75, "Sr–Pd": 3.17, "Sr–Cu": 3.18}, "neighbours": {"Sr1": "6 Cu at 3.18 Å, 12 Pd at 3.42 Å and 2 Sr at 3.61 Å", "Sr2": "12 Pd (6 at 3.17, 3 at 3.25 and 3 at 3.36 Å) and 4 Sr (3 at 3.47 and 1 at 3.61 Å)", "Pd1": "6 Pd at 2.77 Å and 6 Sr at 3.25 Å [icosahedron]", "Pd2": "2 Cu at 2.58 and 2.59 Å, 5 Pd (4 at 2.75 and 1 at 2.77 Å) and 5 Sr (2 at 3.17, 1 at 3.36 and 2 at 3.42 Å) [icosahedron]", "Cu": "6 Pd (3 at 2.58 and 3 at 2.59 Å), 3 Sr at 3.18 Å and 3 Cu at 3.18 Å"}, "lowest_mixture_of_other_formulas": [{"formula": "SrPd2", "space_group": "Fd-3m", "share_of_atoms": 0.5, "formation_energy_eV_per_atom": -0.661, "structure_is_from": "the Materials Project"}, {"formula": "SrPd3Cu2", "space_group": "P6/mmm", "share_of_atoms": 0.5, "formation_energy_eV_per_atom": -0.39, "structure_is_from": "OQMD"}], "energy_above_that_mixture_meV_per_atom": -8}, "structure": {"cell": {"a": 5.501, "c": 25.85}, "sites": [["Sr", "3a", 0, 0, 0], ["Sr", "6c", 0, 0, 0.1398], ["Pd", "3b", 0, 0, 0.5], ["Pd", "18h", 0.1665, 0.8335, 0.2545], ["Cu", "6c", 0, 0, 0.3331]], "relaxed_in": "r²SCAN", "before_relaxation": {"source": "a calculated one from the Alexandria database", "space_group": "R-3m", "cell": {"a": 5.56, "c": 26.203}, "sites": [["Sr", "3a", 0, 0, 0], ["Sr", "6c", 0, 0, 0.1398], ["Pd", "3b", 0, 0, 0.5], ["Pd", "18h", 0.1664, 0.8336, 0.2542], ["Cu", "6c", 0, 0, 0.3331]]}}, "notes_on_the_results": {"notes": ["The relaxed crystal is itself among the listed phases, one from Alexandria.", "No lower state came from starting with parallel spins."]}, "run_times": {"relaxation_and_ground_state": ["The learned potential PET-MAD, first guess at the structure, which DFT may not use (12 atoms): 12 s on 4 vCPUs (AMD EPYC).", "r²SCAN single point, 5 runs (12 atoms): from 9 s (49 k-points, spin-polarised) to 27 s (500 k-points) on 4 vCPUs (AMD EPYC), summing to 85 s.", "r²SCAN relaxation (12 atoms, 196 k-points, 4 steps): 10 s on 16 vCPUs (AMD EPYC).", "r²SCAN single point with band energies (12 atoms, 196 k-points, bands at 98 k-points): 13 s on 16 vCPUs (AMD EPYC).", "Together these used 13 vCPU-minutes."]}}